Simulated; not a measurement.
{"formula": "IrSbS", "space_group": "Pbca", "property": "point defect", "of": {"defect": "Br on S's site"}, "method": {"name": "DD-RSH-CAM supercell at one k-point, with the atoms held where r²SCAN left them after a search in PBEsol, and corrected for its size", "program": "VASP 6.6.1, with our DFT code for the band gap and the permittivities, and pydefect 0.10.1 for the correction", "known_error": "Seventeen donors' levels were 0.19 eV from measured ones on average, but the six deeper than 0.1 eV were 0.4 off and the worst 1.7."}, "notes": ["Charges from +1 to −1 were calculated, in a supercell of 96 atoms whose images lie 12.3 Å apart. There, at one mean-value k-point, away from Γ, VASP relaxed ten defect structures with PBEsol, and then, with r²SCAN, the best at each charge that the defect held. A relaxation stops, often at its first step in the second functional, once it is predicted to gain under 4 meV more in the first or 8 meV in the second, and that gain is counted. One that runs out of steps may have up to 50 meV left. The size correction (after Kumagai and Oba) uses a static permittivity of 17.3 to 19.3 by axis.", "VASP then ran DD-RSH-CAM on three of the defect's structures and on the perfect cell, with the atoms held. Those are the states that were stable in r²SCAN or might become so, and the hybrid hasn't tested any other charge. The valence-band top is the perfect cell's highest level, moved by r²SCAN's step from its k-point to the true top, and the gap of 1.9 eV is DD-RSH-CAM's by our DFT code. These values leave out spin–orbit coupling, which hardly changes the ground state's gap. DD-RSH-CAM's share of exact exchange falls from 100% at short range to 7% at long range, which is the inverse of the crystal's electronic permittivity, and is half way between at 0.3 Å. Where a band edge is made of d levels whose shell isn't full, DD-RSH-CAM's gap can be far too wide: by 1 to 3 eV in the monoxides from MnO to NiO (Liu et al., 2020, J. Phys.: Condens. Matter 32, 015502). In our tests it is 0.7 eV too wide in TiO₂, whose shell is empty, and in LiCoO₂, whose cobalt has no moment, it is 6.5 eV where HSE06 gives 4.2.", "Only the nearest neighbours are listed, so longer bonds may be left out.", "The remaining notes are on the crystal's structure and ground state.", "The gap in r²SCAN is typically 20 to 30% too narrow, by our tests."], "caution": "Some of these results are doubtful; see the notes after them.", "values": {"host_band_gap_eV": 1.94, "further_charges_may_be_stable": true}, "structure": {"cell": {"a": 6.074, "b": 6.159, "c": 12.189}, "sites": [["Ir", "8c", 0.0102, 0.1755, 0.1202], ["Sb", "8c", 0.118, 0.061, 0.3203], ["S", "8c", 0.1226, 0.6905, 0.5675]], "relaxed_in": "r²SCAN", "starting_structure": "a guess, made by putting other elements into another crystal's structure, and relaxing or resizing it with learned potentials"}, "ground_state": {"method": "r²SCAN", "program": "our DFT code", "energy_above_hull_meV_per_atom": 0, "magnetic_order": "none"}, "notes_on_the_results": {"notes": ["A carrier is widely spread in the hybrid. In so small a cell its exchange with itself and the size correction then make its level too deep, so that isn't settled.", "A charge of −1 isn't counted, since its last carriers are probably the band's own, which only so small a cell holds near the defect.", "As the Fermi level rises through the gap, the defect's charge seems to go from +1 to 0, then −1. (+1/0) isn't settled, and came out 1.58 eV above the valence-band top and 0.36 eV below the conduction-band bottom. (0/−1) isn't settled, and came out 1.78 eV above the valence-band top and 0.16 eV below the conduction-band bottom.", "Counting from the valence-band top, the study from r²SCAN's energies, in HSE06's gap of 2.1 eV, has (+1/0) at 1.97 eV. That puts (+1/0) 0.12 eV below HSE06's conduction-band bottom.", "At a charge of +1, it has 3 Ir at 2.55 Å and 1 Sb at 2.70 Å, where S had 3 Ir at 2.43 to 2.46 Å and 1 Sb at 2.52 Å. At a charge of 0, with one unpaired electron and 37% of the atoms' spin on two Ir, it has 3 Ir at 2.54 to 2.60 Å and 1 Sb at 2.69 Å, where S had 3 Ir at 2.43 to 2.46 Å and 1 Sb at 2.52 Å. At a charge of −1, it has 3 Ir at 2.55 to 2.63 Å and 1 Sb at 2.69 Å, where S had 3 Ir at 2.43 to 2.46 Å and 1 Sb at 2.52 Å.", "At a charge of 0 and −1 a carrier has a wide orbital, which in so small a cell gains up to 0.10 eV too much by exchange with itself, so it may be bound that much less.", "This method has missed carriers that trap themselves on low-spin Co in its oxides, so it may miss one on Ir here, and a level near a band edge may in truth be deeper. At a charge of −1 the extra electrons spread widely from each of the search's usual starting structures that settled in PBEsol, whose conduction band lies too low. So four distorted starting structures were relaxed again at a k-point where that band lies 0.15 eV higher. None gave a settled structure with those electrons localised in the gap. A DX centre isn't ruled out.", "Another form of this crystal is 4 meV per atom lower, so this one may be unstable to a distortion that this supercell can't hold."]}, "run_times": {"this_property": ["Our DFT code, r²SCAN DFPT permittivity and Born charges with their ground state (24 atoms, 48 k-points, further k-points of its own for the field's response): 36 s on 16 vCPUs (AMD EPYC).", "Our DFT code, RPA@r²SCAN dielectric matrix at one q-point with its ground state (24 atoms, 2 k-points, 1,902 empty bands, 150 eV screening cutoff): 2.4 min on 16 vCPUs (Intel Xeon).", "Our DFT code, DD-RSH-CAM single point (24 atoms, 75 k-points): 5.4 min on 32 vCPUs (Intel Xeon).", "Our DFT code, DD-RSH-CAM's screened stand-in single point with band energies (24 atoms, 75 k-points, bands at 6 k-points): 13 min on 32 vCPUs (Intel Xeon).", "Our DFT code, r²SCAN single point (24 atoms, 24 k-points): 16 s on 4 vCPUs (AMD EPYC).", "Our DFT code, HSE06 single point with band energies (24 atoms, 75 k-points, bands at 6 k-points): 7.0 min on 32 vCPUs (AMD EPYC).", "Our DFT code, r²SCAN single point with band energies (24 atoms, 75 k-points, bands at 4 k-points): 9 s on 16 vCPUs (AMD EPYC).", "Our DFT code, r²SCAN DFPT Γ-point phonons, permittivity and Born charges with their ground state (24 atoms, 48 k-points, further k-points of its own for the field's response): 2.7 min on 16 vCPUs (AMD EPYC).", "pydefect, finite-size charge corrections, 12 runs: 2 to 3 s each on 4 vCPUs, summing to 25 s.", "Its runs, timed or not, include those on the perfect crystal, and the semilocal search for the defect's structures."]}}